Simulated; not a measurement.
{"formula": "CsBaInF6", "space_group": "Imma", "property": "effective masses", "method": {"name": "r²SCAN without spin–orbit coupling or phonons, as the bare bands' conductivity masses, averaged over each edge's carriers at 300 K", "program": "The DFT code and BoltzTraP2 26.3.1", "known_error": "We have no test on bands as narrow as its holes', whose masses depend strongly on the functional, and whose real carriers often hop as small polarons, while in our tests the electrons' masses of 12 semiconductors were 8% off HSE06's."}, "notes": ["A carrier's mass is the harmonic mean over directions.", "The distance to the next band is the least at one k-point, among the states within 0.1 eV of the edge.", "Values are capped at 50 mₑ. A heavier mass is only rough, and the interpolation's noise can make it far too light.", "Coordinates of k are in the reciprocal axes of the conventional cell.", "The remaining notes are on the crystal's structure and ground state.", "The gap of a halide in r²SCAN is typically 25 to 35% too narrow, by our tests."], "structure": {"cell": {"a": 8.012, "b": 8.491, "c": 10.875}, "sites": [["Cs", "4e", 0, 0.25, 0.5959], ["Ba", "4a", 0, 0, 0], ["In", "4c", 0.25, 0.25, 0.25], ["F", "4e", 0, 0.25, 0.1803], ["F", "4e", 0, 0.25, 0.8748], ["F", "16j", 0.2142, 0.0802, 0.3815]], "relaxed_in": "r²SCAN", "starting_structure": "a calculated one from the Alexandria database"}, "values": {"electron_mass_mₑ": 0.65, "electron_masses_by_direction_mₑ": {"along a": 0.59, "along c": 0.66, "along b": 0.7}, "electron_density_of_states_mass_mₑ": 0.64, "effective_density_of_conduction_states_at_300_K_per_cm3": 1.3e+19, "conduction_bottom_at": "Γ", "distance_to_the_next_conduction_band_eV": 2.03, "hole_mass_mₑ": 4.8, "hole_masses_by_direction_mₑ": {"along b": 1.6, "along c": "over 50", "along a": "over 50"}, "hole_density_of_states_mass_mₑ": 13, "effective_density_of_valence_states_at_300_K_per_cm3": 1.2e+21, "valence_top_at": "zone-boundary point k = (0, 0, 1)", "distance_to_the_next_valence_band_eV": 0.14}, "ground_state": {"method": "r²SCAN", "program": "dft", "energy_above_hull_meV_per_atom": 55, "magnetic_order": "none"}, "notes_on_the_results": {"notes": ["The valence band comes within 0.02 eV of its top at Γ too.", "Holes, whose edge lies at the zone-boundary point k = (0, 0, 1): 1.61 mₑ along b, 3800 along c and 9300 along a, with a harmonic mean of 4.83. Their band comes within 0.02 eV of that edge at Γ, where the gap counts as direct. Their density-of-states mass, with all bands and valleys, is 13.4 mₑ. At the edge's own wavevector, the next band lies 0.24 eV lower. Among the states within 0.1 eV of the edge, that vertical distance falls to about 0.14 eV."]}, "run_times": {"this_property": ["r²SCAN single point with band energies, 5 runs (18 atoms, 3×3×3 k-mesh): from 8 s (bands at 30 k-points) to 28 s (bands at 249 k-points) on 16 vCPUs, summing to 84 s.", "r²SCAN single point with band energies (18 atoms, 3×3×3 k-mesh, bands at 1 k-point): 5 s on 4 vCPUs (AMD EPYC).", "BoltzTraP2, band interpolation and Boltzmann transport (18 atoms, 5 bands, 437 irreducible k-points): 7 s on 4 vCPUs (Intel Xeon).", "Together these used 23 vCPU-minutes."]}}